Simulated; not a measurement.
{"formula": "Sr2AgZnF8", "space_group": "P-1", "property": "relaxed structure and formation energy", "method": {"name": "r²SCAN", "program": "dft", "known_error": "On oxides and halides in our tests, it missed measured formation enthalpies by 0.07 eV per atom and volumes by 1% on average. Its competing phases and elements may have used any of our builds. Put on one zero, their energies agreed within 0.13 meV per atom in nine of ten, but about one magnetic run in fifty ended in another state."}, "notes": ["A learned potential took the relaxation's first steps, and DFT finished it. No distortion of lower symmetry was looked for, except any that an order of spins or orbitals brings, so the crystal may be unstable against one.", "The hull is built from a list of measured and predicted phases of these elements, in the same method. Most of those were relaxed by a learned potential and then loosely by DFT, which in a few left the potential's cell as it was.", "In our tests the cohesive energies of 22 transition metals missed by 0.4 eV per atom on average, and a compound carries its elements' errors in proportion.", "A label such as F1 counts that element's sites, in the structure's order.", "Our list of phases has no other structure of this formula, so none was compared.", "r²SCAN can choose the wrong magnetic order, or give one to a crystal that really has none."], "caution": "Some of these results are doubtful; see the notes after them.", "values": {"formation_energy_eV_per_atom": -3.047, "energy_above_hull_meV_per_atom": 61, "cohesive_energy_eV_per_atom": 4.29, "band_gap_eV": 1.31, "gap_is_direct": false, "least_direct_gap_eV": 1.92, "density_g_per_cm3": 4.64, "volume_Å3_per_atom": 14.91, "magnetic_order": "ferromagnetic", "kind_of_order_is_decided_in_this_method": false, "net_moment_μB_per_formula_unit": 1.0, "dimensions_of_bonding": 3, "is_polar": false, "nearest_neighbours_Å": {"Zn–F": 1.96, "Ag–F": 2.09, "Sr–F": 2.46}, "neighbours": {"Ag": "8 F (4 at 2.09 to 2.11 and 4 at 2.86 to 2.94 Å) [AgF₄ square, angles 84 to 96°]", "Sr": "8 F at 2.46 to 2.53 Å [SrF₈ cube]", "Zn": "4 F (2 at 1.96 and 2 at 1.97 Å) [ZnF₄ square, angles 83 to 97°]", "F1 and F3": "1 Zn at 1.96 to 1.97 Å and 2 Sr at 2.46 to 2.52 Å", "F2": "1 Ag at 2.11 Å and 2 Sr at 2.48 and 2.53 Å", "F4": "2 Ag at 2.09 and 2.86 Å and 2 Sr at 2.47 and 2.52 Å"}, "shortest_distances_of_other_pairs_Å": {"Sr–Zn": 3.57, "Ag–Sr": 3.65, "Sr–Sr": 3.97}, "lowest_mixture_of_other_formulas": [{"formula": "SrAgF4", "space_group": "I4/mcm", "share_of_atoms": 0.5, "formation_energy_eV_per_atom": -2.799, "structure_is_by_analogy": true}, {"formula": "SrF2", "space_group": "Fm-3m", "share_of_atoms": 0.25, "formation_energy_eV_per_atom": -4.24, "structure_is_from": "the Materials Project"}, {"formula": "ZnF2", "space_group": "P4_2/mnm", "share_of_atoms": 0.25, "formation_energy_eV_per_atom": -2.591, "structure_is_from": "the Materials Project"}], "energy_above_that_mixture_meV_per_atom": 61}, "structure": {"cell": {"a": 4.097, "b": 5.474, "c": 8.124, "alpha": 82.49, "beta": 88.67, "gamma": 82.14}, "sites": [["Ag", "1a", 0, 0, 0], ["Sr", "2i", 0.4995, 0.4957, 0.2561], ["Zn", "1b", 0, 0, 0.5], ["F", "2i", 0.0534, 0.2351, 0.3015], ["F", "2i", 0.0553, 0.2362, 0.7769], ["F", "2i", 0.4086, 0.7732, 0.4719], ["F", "2i", 0.4328, 0.7561, 0.9762]], "relaxed_in": "r²SCAN", "before_relaxation": {"source": "a calculated one from the Alexandria database", "space_group": "P-1", "cell": {"a": 4.184, "b": 5.577, "c": 8.314, "alpha": 81.93, "beta": 88.35, "gamma": 81.74}, "sites": [["Ag", "1a", 0, 0, 0], ["Sr", "2i", 0.4997, 0.4956, 0.2561], ["Zn", "1b", 0, 0, 0.5], ["F", "2i", 0.0561, 0.2378, 0.3042], ["F", "2i", 0.0567, 0.2423, 0.7806], ["F", "2i", 0.4034, 0.769, 0.4708], ["F", "2i", 0.4258, 0.7511, 0.9747]]}}, "notes_on_the_results": {"notes": ["Another state ties with parallel spins, which are shown by convention.", "Through its 8 F, Ag shares edges with 2 Ag and 8 Sr, and corners with 2 Zn. Through its 8 F, Sr shares edges with 4 Ag, 4 Sr and 1 Zn, and corners with 2 Zn. Through its 4 F, Zn shares edges with 2 Sr, and corners with 2 Ag and 4 Sr.", "The formation energy is relative to fcc Ag, fcc Sr (ferromagnetic in r²SCAN, unlike the real metal; the moments lower that metal by about 8 meV per Sr atom), hcp Zn and F₂ molecules.", "The magnetic order is undecided, since the lowest states are too close to rank with confidence.", "The gap depends on the order: in r²SCAN and on the same k-points, another state, with opposed spins and no net moment, has a gap that is 0.08 eV wider.", "The band gap runs from the top of the valence bands at the zone-boundary point k = (0.5, 0, 0) in the majority spin to the bottom of the conduction bands at a point near k = (0.25, 0.3, 0.53) in the other. The least direct gap within one spin lies at Γ. Here k is in the reciprocal axes of the conventional cell.", "Without a U, the gap in r²SCAN of a compound with moments on an open d shell can be several times too narrow."]}, "run_times": {"relaxation_and_ground_state": ["The learned potential PET-MAD, first guess at the structure, which DFT may not use (12 atoms): 13 s on 4 vCPUs (Intel Xeon).", "r²SCAN single point, 4 runs (12 atoms): from 9 s (60 k-points, light settings) to 19 s (60 k-points, spin-polarised) on 4 vCPUs (AMD EPYC), summing to 59 s.", "r²SCAN single point, 9 runs (spin-polarised): from 7 s (24 atoms, 30 k-points, light settings) to 41 s (24 atoms, 108 k-points) on 16 vCPUs (AMD EPYC), summing to 2.1 min.", "r²SCAN relaxation (12 atoms, 60 k-points, spin-polarised, 4 steps): 8 s on 16 vCPUs (AMD EPYC).", "r²SCAN single point with band energies, 2 runs (12 atoms, 216 k-points, spin-polarised): 19 s (bands at 52 k-points) and 39 s (bands at 194 k-points) on 16 vCPUs (AMD EPYC).", "Together these used 56 vCPU-minutes."]}}